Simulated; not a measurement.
{"material": "amorphous P₀.₅Sc₀.₅O₁.₂₂N₀.₅₂ on 4H-SiC", "family": "amorphous insulators on GaN and silicon carbide", "design": {"channel": "4H-SiC", "host": "P", "guest": "Sc", "share": 0.5, "nitrogen": 0.3}, "what": "one cell of amorphous P₀.₅Sc₀.₅O₁.₂₂N₀.₅₂", "formula": "Sc21N22O51P21", "method": "Quenched from the melt with the learned potential PET-MAD, which also gave the vibrations, and relaxed with its cell in r²SCAN (our DFT code). The gap with vibrations is from one snapshot, so its difference from the gap at rest is noisy. A gap is at Γ. It passes over one filled level for every 20 anions, and up to as many empty ones that are spread over fewer than ten atoms. The optical permittivity is from r²SCAN in VASP.", "check_against_measurements": {"summary": "Barriers for holes were compared with 18 photoemission values from three groups, mostly of simple oxides on GaN. A change of insulator within one group's values was 0.63 eV off, against 1.03 eV for predicting no change, but among the metal oxides alone it was hardly better than predicting no change. Barriers for electrons failed the same check (1.6 eV off, no better than no change), and oxynitrides, the interface's own dipole and the other properties are unchecked.", "properties": {"barrier for holes": {"bar": "missed, with an error in a change of 0.63 eV, where 0.5 was allowed and predicting no change gives 1.03", "least_change_taken_as_resolved": "0.65 eV"}}, "failed": {"barrier for electrons": "an error in a change of 1.63 eV, against a bar of 0.50 and 1.60 for predicting no change"}}, "caveats": ["The hybrid's gaps of these glasses can miss those of real films by about 2 eV either way. Silica's is 9.9 eV against a measured 8.9 (Afanas'ev and Stesmans, 2000), and MgO's barriers on GaN are 2.3 eV for holes and 0.1 for electrons, against a measured 1.2 and 2.8 (Supardan and colleagues, 2019)."], "caution": "Some of these results are doubtful; see the notes after them.", "quench_ps": 14.1, "partly_crystallised": false, "density_g_cm3": 2.888, "optical_permittivity_zz": 3.375, "gap_ev": {"r2scan": 3.962, "hse06": 5.168, "dielectric_dependent_pbe0": 6.396, "dielectric_dependent_pbe0_with_vibrations": 6.174}, "cations": {"P": {"anions_around": 3.952, "median_bond_angstrom": 1.578}, "Sc": {"anions_around": 6.19, "median_bond_angstrom": 2.173}}, "largest_force_left_ev_angstrom": 0.035, "structure_from_learned_potential": {"lattice_angstrom": [[11.685, 0.0, 0.0], [0.0, 11.685, 0.0], [0.0, 0.0, 11.685]], "sites_fractional": [["O", 0.1699, 0.0559, 0.7334], ["O", 0.5879, 0.3495, 0.0598], ["O", 0.52, 0.3469, 0.6448], ["N", 0.4679, 0.0318, 0.6117], ["P", 0.8406, 0.4513, 0.2706], ["O", 0.1478, 0.3346, 0.1364], ["O", 0.9454, 0.8003, 0.8907], ["P", 0.0285, 0.1715, 0.9162], ["Sc", 0.1483, 0.1155, 0.1414], ["P", 0.4691, 0.9377, 0.7211], ["N", 0.151, 0.7293, 0.3274], ["P", 0.5935, 0.6391, 1.0], ["Sc", 0.9937, 0.6535, 0.2888], ["O", 0.5585, 0.5844, 0.1229], ["P", 0.4684, 0.6236, 0.4251], ["O", 0.7372, 0.4059, 0.5385], ["P", 0.7822, 0.5866, 0.8295], ["Sc", 0.5263, 0.4303, 0.2062], ["P", 0.6156, 0.2431, 0.9887], ["P", 0.8479, 0.7348, 0.5183], ["O", 0.6933, 0.5099, 0.7719], ["N", 0.0428, 0.163, 0.2789], ["O", 0.6814, 0.1942, 0.2133], ["O", 0.3357, 0.6503, 0.4161], ["Sc", 0.9429, 0.6234, 0.0085], ["Sc", 0.6414, 0.7071, 0.6352], ["O", 0.1486, 0.5195, 0.6942], ["N", 0.7727, 0.6174, 0.5197], ["O", 0.5259, 0.7094, 0.3463], ["N", 0.5561, 0.8463, 0.6785], ["O", 0.0124, 0.7192, 0.1335], ["P", 0.9712, 0.0305, 0.5182], ["O", 0.2943, 0.2018, 0.1939], ["Sc", 0.1808, 0.9074, 0.6364], ["Sc", 0.5072, 0.7635, 0.1848], ["O", 0.6096, 0.7637, 0.0407], ["Sc", 0.0351, 0.6382, 0.7328], ["Sc", 0.8526, 0.1925, 0.1491], ["N", 0.6477, 0.0323, 0.3989], ["O", 0.7701, 0.9853, 0.7451], ["O", 0.3699, 0.1509, 0.86], ["N", 0.1132, 0.3503, 0.5666], ["O", 0.9019, 0.7497, 0.4014], ["N", 0.3537, 0.2104, 0.5676], ["P", 0.8314, 0.4932, 0.5155], ["O", 0.2534, 0.0247, 0.5309], ["O", 0.4812, 0.948, 0.1882], ["O", 0.7571, 0.6023, 0.9647], ["N", 0.7644, 0.8284, 0.5705], ["N", 0.5259, 0.0158, 0.8245], ["O", 0.1131, 0.8073, 0.7667], ["Sc", 0.5312, 0.0939, 0.2835], ["Sc", 0.4903, 0.1868, 0.7139], ["O", 0.3411, 0.9035, 0.7467], ["O", 0.9247, 0.4862, 0.608], ["Sc", 0.0429, 0.2996, 0.4036], ["N", 0.3751, 0.9841, 0.9961], ["O", 0.1409, 0.1141, 0.9606], ["N", 0.7101, 0.4064, 0.2739], ["O", 0.7696, 0.2264, 0.3957], ["P", 0.9922, 0.035, 0.2934], ["P", 0.0405, 0.42, 0.1517], ["O", 0.6086, 0.2654, 0.8563], ["P", 0.4567, 0.0743, 0.9305], ["O", 0.2106, 0.3357, 0.3444], ["O", 0.0952, 0.6618, 0.9121], ["N", 0.8364, 0.0543, 0.5097], ["O", 0.1469, 0.5643, 0.481], ["N", 0.54, 0.2802, 0.3481], ["N", 0.0236, 0.971, 0.4089], ["O", 0.0651, 0.2705, 0.8375], ["O", 0.2591, 0.9793, 0.1802], ["O", 0.8492, 0.5657, 0.2063], ["P", 0.3738, 0.0819, 0.5216], ["Sc", 0.6715, 0.9907, 0.594], ["P", 0.2593, 0.3231, 0.2241], ["Sc", 0.769, 0.141, 0.8114], ["N", 0.5326, 0.1399, 0.0224], ["O", 0.8376, 0.2913, 0.7531], ["P", 0.3658, 0.9249, 0.1203], ["Sc", 0.1575, 0.8199, 0.1622], ["O", 0.7609, 0.7071, 0.7757], ["P", 0.2066, 0.6855, 0.4386], ["O", 0.6603, 0.1661, 0.6689], ["P", 0.0806, 0.7949, 0.8991], ["O", 0.2062, 0.7602, 0.5454], ["N", 0.8515, 0.0524, 0.276], ["O", 0.3511, 0.4087, 0.1933], ["P", 0.7732, 0.0777, 0.3899], ["Sc", 0.4411, 0.3573, 0.5005], ["O", 0.0402, 0.9688, 0.1876], ["P", 0.1836, 0.4662, 0.5766], ["O", 0.0133, 0.4669, 0.0349], ["N", 0.9259, 0.3558, 0.2065], ["O", 0.4088, 0.0691, 0.3974], ["O", 0.0311, 0.1523, 0.5328], ["O", 0.5086, 0.6288, 0.5468], ["O", 0.981, 0.2076, 0.0352], ["O", 0.9478, 0.7259, 0.6123], ["Sc", 0.9725, 0.3838, 0.7401], ["O", 0.9415, 0.094, 0.8596], ["O", 0.745, 0.203, 0.9985], ["O", 0.9979, 0.956, 0.6236], ["Sc", 0.8692, 0.8587, 0.7286], ["Sc", 0.2378, 0.9938, 0.8767], ["P", 0.6713, 0.2805, 0.3169], ["N", 0.9128, 0.5463, 0.8278], ["N", 0.9009, 0.4602, 0.397], ["O", 0.3119, 0.4578, 0.5638], ["Sc", 0.1809, 0.1831, 0.6244], ["O", 0.0821, 0.5055, 0.2388], ["N", 0.3453, 0.7902, 0.129], ["N", 0.149, 0.8739, 0.9793], ["O", 0.4799, 0.5014, 0.3769], ["Sc", 0.6832, 0.3497, 0.6912]]}, "structure_after_r2scan": {"lattice_angstrom": [[11.658, 0.042, 0.015], [0.042, 11.996, 0.202], [0.015, 0.202, 11.182]], "sites_fractional": [["O", 0.1771, 0.0353, 0.7159], ["O", 0.5883, 0.3551, 0.0503], ["O", 0.5136, 0.3305, 0.6192], ["N", 0.4741, 0.0085, 0.6172], ["P", 0.842, 0.4559, 0.2589], ["O", 0.1545, 0.3289, 0.1428], ["O", 0.9361, 0.7966, 0.9035], ["P", 0.0275, 0.1722, 0.909], ["Sc", 0.1828, 0.0927, 0.1466], ["P", 0.4645, 0.9407, 0.7555], ["N", 0.1508, 0.7217, 0.3394], ["P", 0.5968, 0.6495, 0.9822], ["Sc", 0.997, 0.642, 0.2964], ["O", 0.5592, 0.5918, 0.1116], ["P", 0.4648, 0.6143, 0.4342], ["O", 0.7311, 0.4256, 0.5287], ["P", 0.7758, 0.5866, 0.8223], ["Sc", 0.5272, 0.4412, 0.1938], ["P", 0.6075, 0.2477, 0.9852], ["P", 0.8458, 0.7482, 0.5121], ["O", 0.6934, 0.5076, 0.7634], ["N", 0.0842, 0.1504, 0.2885], ["O", 0.6898, 0.2043, 0.2056], ["O", 0.3371, 0.6564, 0.4497], ["Sc", 0.9403, 0.6184, 0.0116], ["Sc", 0.6391, 0.7187, 0.6198], ["O", 0.139, 0.5045, 0.7053], ["N", 0.7684, 0.635, 0.5227], ["O", 0.5228, 0.6977, 0.3489], ["N", 0.5372, 0.8841, 0.6501], ["O", 0.0221, 0.7089, 0.1363], ["P", 0.9648, 0.0441, 0.5363], ["O", 0.3138, 0.2015, 0.1822], ["Sc", 0.1429, 0.9027, 0.6045], ["Sc", 0.5192, 0.7614, 0.1795], ["O", 0.6196, 0.7681, 0.0291], ["Sc", 0.0454, 0.6444, 0.7242], ["Sc", 0.8547, 0.2052, 0.1355], ["N", 0.6569, 0.0479, 0.3885], ["O", 0.759, 0.9844, 0.7527], ["O", 0.3694, 0.1553, 0.8574], ["N", 0.1072, 0.3464, 0.568], ["O", 0.9007, 0.7557, 0.3894], ["N", 0.3432, 0.1735, 0.5741], ["P", 0.8244, 0.5121, 0.5096], ["O", 0.2769, 0.9657, 0.5139], ["O", 0.4914, 0.9434, 0.1912], ["O", 0.7418, 0.5992, 0.9616], ["N", 0.7591, 0.8398, 0.5613], ["N", 0.5249, 0.013, 0.8531], ["O", 0.1016, 0.8184, 0.7664], ["Sc", 0.5367, 0.103, 0.2636], ["Sc", 0.4895, 0.1861, 0.7093], ["O", 0.352, 0.8875, 0.7884], ["O", 0.9219, 0.4987, 0.6014], ["Sc", 0.0715, 0.2874, 0.3952], ["N", 0.351, 0.008, 0.021], ["O", 0.1325, 0.1087, 0.9634], ["N", 0.7119, 0.4119, 0.2615], ["O", 0.7669, 0.2394, 0.3968], ["P", 0.0097, 0.0379, 0.304], ["P", 0.0513, 0.4177, 0.1551], ["O", 0.5905, 0.2678, 0.848], ["P", 0.4444, 0.0836, 0.9474], ["O", 0.248, 0.3249, 0.3489], ["O", 0.0934, 0.6643, 0.9071], ["N", 0.8347, 0.0757, 0.5177], ["O", 0.1518, 0.5501, 0.4836], ["N", 0.5382, 0.2873, 0.333], ["N", 0.0234, 0.9734, 0.4333], ["O", 0.0753, 0.2542, 0.8092], ["O", 0.269, 0.9599, 0.2193], ["O", 0.8581, 0.557, 0.1725], ["P", 0.3683, 0.0551, 0.5145], ["Sc", 0.6752, 0.0033, 0.5871], ["P", 0.2763, 0.3178, 0.2143], ["Sc", 0.7699, 0.1426, 0.805], ["N", 0.524, 0.1499, 0.0374], ["O", 0.8325, 0.2978, 0.7454], ["P", 0.3697, 0.9214, 0.1376], ["Sc", 0.1593, 0.8115, 0.1716], ["O", 0.745, 0.7075, 0.7698], ["P", 0.2035, 0.6738, 0.4559], ["O", 0.6572, 0.1653, 0.6648], ["P", 0.0714, 0.7933, 0.9024], ["O", 0.1809, 0.7316, 0.5744], ["N", 0.873, 0.079, 0.2798], ["O", 0.3567, 0.4079, 0.171], ["P", 0.78, 0.0991, 0.388], ["Sc", 0.4178, 0.337, 0.4784], ["O", 0.0493, 0.9642, 0.2007], ["P", 0.1813, 0.4542, 0.5859], ["O", 0.0302, 0.469, 0.0331], ["N", 0.9345, 0.3539, 0.2145], ["O", 0.4203, 0.0686, 0.3916], ["O", 0.0364, 0.154, 0.5463], ["O", 0.5164, 0.6162, 0.5578], ["O", 0.9756, 0.236, 0.0119], ["O", 0.9433, 0.7414, 0.6123], ["Sc", 0.9683, 0.3911, 0.7346], ["O", 0.9384, 0.0961, 0.8585], ["O", 0.737, 0.2046, 0.9866], ["O", 0.9772, 0.9687, 0.6489], ["Sc", 0.8568, 0.8579, 0.7386], ["Sc", 0.2254, 0.9784, 0.8779], ["P", 0.6711, 0.29, 0.3083], ["N", 0.9086, 0.5563, 0.8252], ["N", 0.8899, 0.4974, 0.3837], ["O", 0.3093, 0.4368, 0.5807], ["Sc", 0.1733, 0.1907, 0.6587], ["O", 0.0923, 0.4929, 0.2515], ["N", 0.3549, 0.7914, 0.1282], ["N", 0.1406, 0.8673, 0.9863], ["O", 0.4625, 0.4986, 0.3801], ["Sc", 0.6746, 0.3547, 0.6812]]}, "notes_on_the_results": {"known_limit": "Against 12 measured cases on GaN and SiC, ten of this method's conduction edges were within about 0.8 eV, as often high as low. MgO's was about 3 eV too low, and that of an oxide of Al and Ti 1.5 eV too high. So a change in the barrier for electrons between insulators was no better than predicting none. "}, "run_times": ["r²SCAN and HSE06 on the channel's crystal in our DFT code (8 atoms): 8 s on 16 vCPUs (Intel Xeon).", "melt, quench and vibrations of the glass with PET-MAD, 6 runs (115 atoms): 2,564 to 2,860 s each on 4 vCPUs (AMD EPYC).", "r²SCAN relaxation of the glass in our DFT code, 6 runs (115 atoms): 207 to 854 s each on 16 vCPUs (AMD EPYC, Intel Xeon).", "levels of the glass in our DFT code, once with HSE06 and twice with dielectric-dependent PBE0, 6 runs (115 atoms): 261 to 494 s each on 16 vCPUs (AMD EPYC).", "melt and quench of the insulator on the channel with PET-MAD, 10 runs (288 atoms): 838 to 5,578 s each on 16 vCPUs (AMD EPYC, Intel Xeon).", "r²SCAN relaxation of the stack in our DFT code, 10 runs (384 atoms): 232 to 477 s each on 16 vCPUs (AMD EPYC, Intel Xeon)."]}